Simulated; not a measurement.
{"formula": "La3BiSe6", "space_group": "Cmc2_1", "property": "orbital make-up of the electronic states", "method": {"name": "r²SCAN+rVV10, with Löwdin's projections of the states", "program": "our DFT code", "known_error": "In our tests on 61 crystals, our DFT code and VASP agreed within 0.05 eV on a centre and 1 point on a share nine times in ten, but another choice of orbitals often changes a share by 10 to 60% of itself, and typically moves a centre by 0.1 eV, or by 0.3 for an early metal's d and 0.7 for a metal's p."}, "notes": ["Our DFT code projects the states on free atoms' orbitals, made orthogonal by Löwdin's method, and our own script averages over energy, so counts and shares are approximate.", "A shell's centre is the mean energy of the middle 80% of its filled states, over all its element's atoms, and its marks are the means around their 10% and 90% points. Its count includes its share of the bonds, so a formally empty shell has one too.", "Energies are from the valence-band top, and states are counted down to −12 eV, or −17 for La 5d, Bi 6s, Bi 6p and Se 4p. A shell may have gaps between its marks, so its centre is a mean and needn't be a level. Weight in a distant band can pull a mark far out, and the centre too.", "The shares of the highest filled and the lowest empty state are means over any states that are degenerate with them. Those within 0.3 eV can differ, since a flatter band nearby can outweigh that state.", "The rest of the states lies in shells that aren't named, such as most elements' outer s, or in no orbital, as between the atoms. Most metals' empty p shells aren't projected on, so their neighbours' counts and shares take in part of that weight.", "The d shell of La is wide enough to take in part of the neighbours' states, so its weight in the filled states can be too high.", "The f shell of La is empty in the free atom, so its count is mixed in from other states, and its weight in the filled states depends much on the projection.", "r²SCAN puts the empty f levels of La too low, so their share of the lowest empty states can be too high.", "These states are calculated without spin–orbit coupling, which would split Bi 6p and Se 4p.", "The remaining notes are on the crystal's structure and ground state.", "Without spin–orbit coupling, the gap in r²SCAN+rVV10 of a compound of Pb, Bi or Po can be far wider than the real one, as it is in PbTe and Bi₂Te₃.", "With spin–orbit coupling a gap in r²SCAN+rVV10 is usually too narrow, so it needn't be nearer the real one than the gap without."], "caution": "The crystal's structure or ground state is in some doubt; see the notes after the results.", "values": {"filled_shells": {"La 5d": {"electrons_per_atom": 1.8, "centre_eV": null, "lower_mark_eV": null, "upper_mark_eV": -0.7}, "La 4f": {"electrons_per_atom": 0.2, "centre_eV": -1.04, "lower_mark_eV": -3.6, "upper_mark_eV": -0.2}, "Bi 6s": {"electrons_per_atom": 1.9, "centre_eV": -10.24, "lower_mark_eV": -13.0, "upper_mark_eV": -3.8}, "Bi 6p": {"electrons_per_atom": 2.3, "centre_eV": null, "lower_mark_eV": null, "upper_mark_eV": -1.6}, "Se 4p": {"electrons_per_atom": 4.6, "centre_eV": -1.68, "lower_mark_eV": -3.3, "upper_mark_eV": -0.4}}, "shares_within_0.3_eV_of_the_valence_band_top_percent": {"Se 4p": 83, "La 5d": 5, "La 4f": 4, "Bi 6s": 4, "Bi 6p": 1, "the rest": 2}, "shares_within_0.3_eV_of_the_conduction_band_bottom_percent": {"Bi 6p": 37, "La 5d": 28, "Se 4p": 20, "La 4f": 6, "the rest": 8}, "shares_of_the_highest_filled_state_percent": {"Se 4p": 89, "La 4f": 7, "La 5d": 3, "the rest": 2}, "shares_of_the_lowest_empty_state_percent": {"Bi 6p": 33, "La 5d": 31, "Se 4p": 23, "La 4f": 5, "the rest": 8}}, "structure": {"cell": {"a": 11.533, "b": 14.451, "c": 7.329}, "sites": [["La", "4a", 0, 0.0972, 0], ["La", "8b", 0.185, 0.3992, 0.0965], ["Bi", "4a", 0, 0.324, 0.6147], ["Se", "4a", 0, 0.2675, 0.2442], ["Se", "4a", 0, 0.4919, 0.855], ["Se", "8b", 0.1645, 0.0303, 0.2957], ["Se", "8b", 0.1686, 0.2369, 0.8104]], "relaxed_in": "r²SCAN+rVV10", "starting_structure": "a calculated one from the Alexandria database"}, "ground_state": {"method": "r²SCAN+rVV10", "program": "our DFT code", "energy_above_hull_meV_per_atom": 58, "magnetic_order": "none"}, "notes_on_the_results": {"notes": ["Part of La 5d lies far down, among the s bands, which pull its lower mark down to −10.9 eV, and can pull its centre too, which comes out at −2.74 eV, so neither is given as a value.", "Part of Bi 6p lies far down, among the s bands, which pull its lower mark down to −9.9 eV, and can pull its centre too, which comes out at −3.58 eV, so neither is given as a value.", "The remaining notes are on the crystal's structure and ground state.", "The ground state's band edges weren't searched for again with spin–orbit coupling, so its gap with that may be too wide."]}, "run_times": {"this_property": ["Our DFT code, r²SCAN+rVV10 single point with density of states (20 atoms, 36 k-points, 288-point k-mesh for the density of states): 2.4 min on 16 vCPUs (AMD EPYC)."]}}